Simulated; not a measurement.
{"formula": "Hf2CoRu5B2", "space_group": "P4/mbm", "property": "electric field gradients and quadrupole couplings", "method": {"name": "r²SCAN", "program": "dft", "known_error": "In our tests on 74 crystals, none a known magnet or with a U, 83 quadrupole couplings lay typically 10% from the measured ones, but small ones can be far off, and in four salts with nearly degenerate d orbitals Fe's Mössbauer splittings were mostly 1.6 to 3 times too large."}, "notes": ["The gradients are for atoms at rest. Vzz is the tensor's principal value of largest size. A coupling is the size of eQVzz/h, for the isotope's tabulated quadrupole moment Q (Stone, IAEA, INDC(NDS)-0833, 2021). A site's number counts its element's sites in the structure's order.", "Spin–orbit coupling is left out, which can move the gradients at and beside Hf. In our tests it moved some heavy elements' by next to nothing, and Bi's in Bi₂Se₃ by over half.", "The gradients are those of the magnetic state, whose order, uneven filling of the orbitals or slight distortion can give a site a gradient or an asymmetry that the structure's symmetry forbids. Where it makes a site's atoms differ, the largest is given. An NQR line leaves out the hyperfine field of that order, which would split it.", "The remaining notes are on the crystal's structure and ground state.", "r²SCAN can give a metal moments that are too large, or that the real one lacks, and can choose the wrong order."], "caution": "Some of these results are doubtful; see the notes after them.", "structure": {"cell": {"a": 9.243, "c": 3.051}, "sites": [["Hf", "4g", 0.1756, 0.6756, 0], ["Co", "2a", 0, 0, 0], ["Ru", "2c", 0, 0.5, 0.5], ["Ru", "8j", 0.0713, 0.2133, 0.5], ["B", "4g", 0.3753, 0.8753, 0]], "relaxed_in": "r²SCAN", "starting_structure": "a calculated one from the Alexandria database"}, "values": {"sites": {"Hf": {"Vzz_1e21_V_per_m2": -8.47, "asymmetry": 0.45, "isotope": "177Hf", "quadrupole_coupling_size_MHz": 690, "highest_NQR_line_MHz": 145}, "Co": {"Vzz_1e21_V_per_m2": 1.86, "asymmetry": 0.0, "isotope": "59Co", "quadrupole_coupling_size_MHz": 18.9, "highest_NQR_line_MHz": 4.04}, "Ru1": {"Vzz_1e21_V_per_m2": -6.5, "asymmetry": 0.45, "isotope": "101Ru", "quadrupole_coupling_size_MHz": 72.3, "highest_NQR_line_MHz": 20.9}, "Ru2": {"Vzz_1e21_V_per_m2": -1.77, "asymmetry": 0.29, "isotope": "101Ru", "quadrupole_coupling_size_MHz": 19.7, "highest_NQR_line_MHz": 5.83}, "B": {"Vzz_1e21_V_per_m2": 0.17, "asymmetry": 0.18, "Vzz_axis": "at right angles to c", "isotope": "11B", "quadrupole_coupling_size_MHz": 0.168, "highest_NQR_line_MHz": 0.085}}}, "ground_state": {"method": "r²SCAN", "program": "dft", "energy_above_hull_meV_per_atom": 0, "magnetic_order": "ferromagnetic"}, "notes_on_the_results": {"notes": ["By Löwdin's projections, B's p orbital along the axis of Vzz holds 0.88 electrons, and the two across it 0.88 each on average. These counts move charge from anions to cations, so they compare only between sites with like neighbours, and to about 0.03 electron. In our tests an imbalance of under 0.2 electron followed the gradient poorly.", "At Hf, Co, Ru1 and Ru2, a coarser mesh of k-points may change the gradient by up to a quarter, or by 0.04 × 10²¹ V/m² where it is small."]}, "run_times": {"this_property": ["r²SCAN single point with electric field gradients, 2 runs (20 atoms, spin-polarised): 82 s (352 k-points) and 1.8 min (700 k-points) on 16 vCPUs (Intel Xeon).", "r²SCAN single point (20 atoms, 352 k-points, spin-polarised): 2.1 min on 16 vCPUs (Intel Xeon).", "Together these used 86 vCPU-minutes."]}}